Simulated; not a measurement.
{"material": "amorphous Sn₇₇In₁₁Ga₆Zn₆ oxide", "family": "amorphous oxide semiconductors", "design": {"base": "Sn", "second": "Ga", "second_percent": 6, "third": "In", "third_percent": 11, "fourth": "Zn", "fourth_percent": 6}, "nominal_atomic_percent": {"Ga": 2.1, "In": 3.85, "O": 64.97, "Sn": 26.97, "Zn": 2.1}, "method": "One cell of this glass, which learned potentials quenched from the melt and DFT then relaxed. One cell's values scatter about the glass's. Springs kept the hot anions from pairing. So fast a quench leaves more disorder than a real glass has, and the composition may really crystallise or unmix. VASP then calculated the cells in r²SCAN+rVV10 at one k-point, without spin. A cell counts as relaxed if no force is over 0.15 eV/Å. A learned potential proposes how the ions follow a strain or a field, and directions in which it slides are pinned. That can leave one cell's modulus a fifth too high. The moduli are Voigt's averages, an upper bound. Neighbours are counted within 1.32 times the cation's usual distance to its three nearest anions, and their means are over the cations. The mean bond length averages each kind of bond's median. The formation energy is from the elements' crystals and molecules, whose runs had their own cutoff and k-meshes, with no correction. The electrons' responses are plain r²SCAN's. The spectrum is of independent electrons on a finer mesh, with the empty bands raised by HSE06's shift. Tauc's line is fitted where α is 30,000 to 200,000 per cm, and no gap is given where it ends well below the cells' lowest transitions. The index is at 633 nm, from ε∞ in a finite field, with that spectrum's dispersion.", "check_against_measurements": {"summary": "Against measurements on dense films and bulk glasses of oxides and oxynitrides, this method's mean error, and its root-mean-square error in a change, were: density 1% low and 5% (45 cases); Young's modulus 18% low and 21% (29 cases); index 1% high and 3% (34 cases); dielectric constant κ 3% low and 37% (76 cases); Tauc gap 13% low and 23% (31 cases, and 1 with no value). Over amorphous materials of all sorts, they were 1% high and 2% for 50 bond lengths, and 1% high and 13% for 53 coordination numbers. No formation energy or thermal conductivity was compared.", "properties": {"density": {"bar": "met", "least_change_taken_as_resolved": "12%"}, "Young's modulus": {"bar": "missed, with an error in a change of 21% (23% among films), against a bar of 11% and 64% for predicting no change", "least_change_taken_as_resolved": "26%"}, "refractive index": {"bar": "missed, with an error in a change of 4.1% among films, against a bar of 3.5% and 19% for predicting no change", "least_change_taken_as_resolved": "7%"}, "dielectric constant κ": {"bar": "missed, with an error in a change of 37% (45% among films), against a bar of 15% and 90% for predicting no change", "least_change_taken_as_resolved": "57%"}, "mean bond length": {"bar": "missed, with an error in a change of 2.7% among films, against a bar of 2% and 22% for predicting no change", "least_change_taken_as_resolved": "4%"}, "mean coordination number": {"bar": "missed, with an error in a change of 13% (15% among films), against a bar of 10% and 69% for predicting no change", "least_change_taken_as_resolved": "17%"}}}, "atoms_in_the_cell": {"Ga": 2, "In": 4, "O": 65, "Sn": 27, "Zn": 2}, "density_g_per_cm3": 6.579, "youngs_modulus_gpa": 122.294, "mean_coordination": 5.714, "mean_bond_length_angstrom": 2.073, "formation_energy_ev_per_atom": -1.741, "bulk_modulus_gpa": 113.463, "shear_modulus_gpa": 46.311, "failures": [], "structure_from_the_learned_potential": {"cubic_cell_side_angstrom": 10.801, "positions_angstrom": {"Ga": [[4.197, 7.574, 7.895], [10.735, 2.1, 7.214]], "In": [[4.761, 3.564, 3.059], [7.904, 7.389, 6.386], [10.02, 0.409, 9.978], [1.953, 2.228, 2.053]], "O": [[4.689, 0.668, 2.561], [1.051, 7.665, 0.877], [9.712, 2.416, 10.729], [6.56, 0.467, 8.299], [4.201, 8.169, 6.124], [4.12, 4.689, 5.643], [2.815, 3.276, 3.65], [6.765, 4.313, 5.074], [4.38, 1.767, 6.993], [6.207, 7.199, 8.028], [9.159, 5.111, 1.151], [0.667, 4.829, 4.312], [4.842, 9.329, 8.32], [9.024, 8.53, 1.403], [5.532, 4.093, 8.207], [9.263, 1.116, 7.985], [9.99, 7.021, 6.38], [8.927, 5.26, 4.137], [10.294, 9.87, 3.839], [0.64, 5.781, 9.643], [8.541, 6.633, 9.429], [1.557, 5.717, 6.529], [6.558, 7.046, 4.801], [3.691, 6.199, 9.062], [6.653, 1.929, 0.12], [8.231, 0.823, 4.732], [5.5, 2.196, 4.443], [9.403, 2.901, 2.658], [7.249, 2.532, 6.896], [7.821, 0.938, 2.129], [7.995, 9.236, 7.349], [3.322, 10.689, 4.952], [0.858, 1.72, 9.066], [0.909, 3.9, 1.244], [10.328, 3.85, 8.102], [2.403, 3.669, 9.431], [0.806, 1.371, 3.587], [10.415, 0.052, 1.329], [8.052, 5.392, 7.133], [0.101, 7.061, 3.133], [4.48, 8.165, 2.676], [5.405, 10.277, 0.43], [0.438, 0.297, 6.4], [6.795, 9.503, 3.053], [1.321, 8.749, 5.76], [0.094, 9.479, 9.287], [5.754, 5.465, 10.634], [6.63, 8.127, 10.774], [6.127, 10.541, 5.725], [1.772, 2.703, 6.699], [6.771, 3.863, 2.256], [4.016, 3.202, 1.113], [9.982, 2.729, 5.601], [2.595, 6.641, 4.096], [3.641, 8.339, 0.228], [4.996, 5.663, 3.088], [7.734, 3.833, 9.724], [2.28, 8.077, 8.303], [3.227, 5.875, 0.811], [2.741, 10.779, 7.89], [2.798, 0.69, 0.814], [8.093, 10.207, 10.203], [4.493, 2.152, 9.536], [1.946, 9.512, 2.819], [7.0, 6.757, 1.913]], "Sn": [[2.773, 1.956, 8.313], [4.336, 10.436, 6.625], [8.433, 6.894, 0.524], [10.359, 4.695, 2.719], [7.058, 5.53, 3.469], [6.58, 2.355, 8.922], [6.969, 5.5, 8.852], [7.343, 9.878, 1.211], [9.641, 0.934, 3.167], [2.199, 4.141, 5.398], [0.75, 6.912, 5.092], [5.079, 7.015, 1.052], [4.024, 4.487, 10.196], [0.079, 8.977, 2.072], [1.378, 10.498, 4.65], [7.904, 0.412, 6.705], [4.504, 7.127, 4.479], [8.118, 3.071, 0.985], [4.761, 1.37, 0.579], [3.635, 9.778, 1.732], [0.348, 3.714, 9.95], [6.346, 0.477, 3.825], [8.579, 3.982, 5.867], [5.416, 3.275, 6.172], [6.725, 9.246, 8.993], [2.112, 7.141, 10.07], [1.091, 9.587, 7.643]], "Zn": [[10.758, 5.756, 7.77], [2.047, 6.604, 2.263]]}}, "structure_relaxed_by_dft": {"cubic_cell_side_angstrom": 10.788, "positions_angstrom": {"Ga": [[4.203, 7.555, 7.884], [10.717, 2.097, 7.222]], "In": [[4.76, 3.572, 3.041], [7.884, 7.383, 6.395], [10.017, 0.414, 9.978], [1.946, 2.222, 2.054]], "O": [[4.683, 0.643, 2.545], [1.08, 7.694, 0.875], [9.717, 2.425, 10.735], [6.546, 0.47, 8.289], [4.186, 8.174, 6.111], [4.106, 4.681, 5.645], [2.822, 3.254, 3.655], [6.742, 4.325, 5.071], [4.362, 1.752, 6.972], [6.188, 7.163, 8.001], [9.161, 5.112, 1.135], [0.657, 4.81, 4.318], [4.838, 9.317, 8.312], [9.023, 8.523, 1.393], [5.519, 4.074, 8.213], [9.233, 1.124, 8.0], [9.976, 7.05, 6.382], [8.919, 5.264, 4.134], [10.277, 9.858, 3.842], [0.634, 5.783, 9.655], [8.551, 6.615, 9.397], [1.544, 5.699, 6.535], [6.54, 7.053, 4.804], [3.673, 6.166, 9.031], [6.642, 1.947, 0.131], [8.229, 0.815, 4.731], [5.517, 2.202, 4.417], [9.39, 2.912, 2.661], [7.237, 2.527, 6.88], [7.808, 0.936, 2.136], [7.973, 9.228, 7.361], [3.316, 10.693, 4.938], [0.859, 1.698, 9.069], [0.923, 3.912, 1.258], [10.332, 3.85, 8.106], [2.406, 3.637, 9.443], [0.804, 1.384, 3.599], [10.409, 0.058, 1.34], [8.069, 5.379, 7.125], [0.092, 7.039, 3.121], [4.475, 8.171, 2.668], [5.422, 10.265, 0.393], [0.409, 0.287, 6.4], [6.787, 9.477, 3.059], [1.322, 8.732, 5.741], [0.069, 9.453, 9.274], [5.754, 5.46, 10.616], [6.634, 8.112, 10.75], [6.117, 10.534, 5.718], [1.774, 2.681, 6.7], [6.773, 3.884, 2.252], [4.026, 3.201, 1.095], [9.971, 2.718, 5.593], [2.591, 6.627, 4.092], [3.658, 8.329, 0.201], [4.986, 5.672, 3.071], [7.746, 3.826, 9.705], [2.275, 8.061, 8.285], [3.233, 5.86, 0.809], [2.719, 10.747, 7.871], [2.786, 0.686, 0.797], [8.094, 10.219, 10.203], [4.488, 2.096, 9.51], [1.943, 9.519, 2.814], [7.005, 6.756, 1.907]], "Sn": [[2.771, 1.927, 8.31], [4.323, 10.41, 6.611], [8.43, 6.892, 0.505], [10.352, 4.7, 2.714], [7.049, 5.545, 3.473], [6.581, 2.349, 8.916], [6.966, 5.485, 8.833], [7.345, 9.87, 1.222], [9.631, 0.946, 3.173], [2.189, 4.125, 5.4], [0.746, 6.893, 5.092], [5.081, 7.001, 1.057], [4.025, 4.485, 10.177], [0.079, 8.967, 2.079], [1.371, 10.493, 4.65], [7.9, 0.405, 6.699], [4.492, 7.134, 4.465], [8.112, 3.091, 0.98], [4.757, 1.363, 0.575], [3.615, 9.759, 1.701], [0.357, 3.722, 9.953], [6.342, 0.471, 3.82], [8.562, 3.97, 5.843], [5.399, 3.26, 6.16], [6.706, 9.277, 9.01], [2.113, 7.139, 10.053], [1.068, 9.553, 7.627]], "Zn": [[10.716, 5.773, 7.78], [2.049, 6.593, 2.254]]}}, "run_times": ["melt and quench on the learned potential PET-MAD-S 1.6 (with VASP's single points, to correct its pressure), 6 runs (100 atoms): 2,291 to 5,679 s each on 16 vCPUs (AMD EPYC, Intel Xeon).", "r²SCAN+rVV10 relaxation in VASP, 6 runs (100 atoms): 753 to 2,491 s each on 16 vCPUs (AMD EPYC, Intel Xeon).", "r²SCAN response to a field in VASP, 4 runs (100 atoms): 2,224 to 4,576 s each on 16 vCPUs (AMD EPYC, Intel Xeon).", "r²SCAN+rVV10 force constants in VASP, 4 runs (100 atoms): 1,311 to 2,054 s each on 16 vCPUs (AMD EPYC, Intel Xeon).", "r²SCAN+rVV10 elastic constants in VASP, 5 runs (100 atoms): 1,325 to 3,930 s each on 16 vCPUs (AMD EPYC, Intel Xeon).", "HSE06 levels in VASP, 4 runs (100 atoms): 239 to 558 s each on 16 vCPUs (AMD EPYC).", "r²SCAN optical spectrum in VASP, 4 runs (100 atoms): 1,268 to 2,613 s each on 16 vCPUs (AMD EPYC, Intel Xeon).", "r²SCAN+rVV10 elastic constants in VASP, with no result: 3,249 s on 16 vCPUs (AMD EPYC)."]}